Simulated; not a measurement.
{"formula": "FeCo4Zn2", "space_group": "Cmmm", "property": "orbital make-up of the electronic states", "method": {"name": "r²SCAN, with Löwdin's projections of the states", "program": "our DFT code", "known_error": "In our tests on 61 crystals, our DFT code and VASP agreed within 0.05 eV on a centre and 1 point on a share nine times in ten, but another choice of orbitals often changes a share by 10 to 60% of itself, and typically moves a centre by 0.1 eV, or by 0.3 for an early metal's d and 0.7 for a metal's p."}, "notes": ["Our DFT code projects the states on free atoms' orbitals, made orthogonal by Löwdin's method, and our own script averages over energy, so counts and shares are approximate.", "A shell's centre is the mean energy of the middle 80% of its filled states, over all its element's atoms, and its marks are the means around their 10% and 90% points. Its count includes its share of the bonds, so a formally empty shell has one too.", "In our tests against measurement (in arXiv:1505.05245 and arXiv:2007.11150), r²SCAN put the d states of Zn and Cd 1.6 to 3.2 eV too high.", "Energies are from the Fermi level, and states are counted down to −12 eV, or −17 for Zn 3d. A shell may have gaps between its marks, so its centre is a mean and needn't be a level. Weight in a distant band can pull a mark far out, and the centre too.", "Densities of states are of both spins, and are converged to about 5%, except beside narrow peaks and in dips. Those at the Fermi level are averaged over about 0.1 eV, so beside a steep edge they take in its tail.", "The rest of the states lies in shells that aren't named, such as most elements' outer s, or in no orbital, as between the atoms. Most metals' empty p shells aren't projected on, so their neighbours' counts and shares take in part of that weight.", "The remaining notes are on the crystal's structure and ground state.", "r²SCAN puts the magnetic metals Cr, Fe and Co too low in energy beside many of their compounds, so one that has been made can seem unstable, most of all where that element is among its competing phases.", "r²SCAN can give a metal moments that are too large, or that the real one lacks, and can choose the wrong order."], "caution": "The crystal's structure or ground state is in some doubt; see the notes after the results.", "values": {"filled_shells": {"Fe 3d": {"electrons_per_atom": 6.7, "centre_eV": -3.33, "lower_mark_eV": -5.5, "upper_mark_eV": -1.4}, "Co 3d": {"electrons_per_atom": 7.8, "centre_eV": -2.98, "lower_mark_eV": -5.1, "upper_mark_eV": -1.1}, "Zn 3d": {"electrons_per_atom": 10.0, "centre_eV": -7.45, "lower_mark_eV": -7.9, "upper_mark_eV": -6.9}}, "states_at_the_fermi_level_per_eV_per_atom": 0.63, "mean_states_per_eV_per_atom_in_ranges_from_the_fermi_level": {"−1.5 to 0 eV": 0.62, "−0.3 to 0 eV": 0.65, "0 to 0.3 eV": 0.75, "0 to 1.5 eV": 0.93}, "shares_at_the_fermi_level_percent": {"Co 3d": 67, "Fe 3d": 10, "the rest": 22}, "states_at_the_fermi_level_per_eV_per_atom_of_its_element": {"Fe 3d": 0.43, "Co 3d": 0.74, "Zn 3d": 0.01}}, "structure": {"cell": {"a": 2.766, "b": 22.011, "c": 2.806}, "sites": [["Fe", "2a", 0, 0, 0], ["Co", "4i", 0, 0.1272, 0], ["Co", "4j", 0, 0.4341, 0.5], ["Zn", "4j", 0, 0.3004, 0.5]], "relaxed_in": "r²SCAN", "starting_structure": "a calculated one from the Alexandria database"}, "ground_state": {"method": "r²SCAN", "program": "our DFT code", "energy_above_hull_meV_per_atom": 95, "magnetic_order": "ferromagnetic"}, "notes_on_the_results": {"notes": ["Within 1.5 eV of the Fermi level the density of states, per eV and atom and averaged over about 0.1 eV, is highest (1.17) at +1.30 eV. Within 1.5 eV of the Fermi level it is lowest (0.38) at −0.70 eV.", "The remaining notes are on the crystal's structure and ground state.", "The crystal's relaxation moved far from the starting structure."]}, "run_times": {"this_property": ["Our DFT code, r²SCAN single point with density of states (7 atoms, 13×13×13 k-mesh, 13,248-point k-mesh for the density of states, spin-polarised): 3.9 min on 16 vCPUs (Intel Xeon)."]}}